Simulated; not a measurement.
{"formula": "Sc6BiP4", "space_group": "Cmcm", "property": "relaxed structure and formation energy", "method": {"name": "r²SCAN", "program": "dft", "known_error": "On compounds other than oxides and halides in our tests, it missed measured formation enthalpies by 0.06 eV per atom and volumes by 1.6% on average. Its competing phases and elements may have used any of our builds. Put on one zero, their energies agreed within 0.13 meV per atom in nine of ten, but about one magnetic run in fifty ended in another state."}, "notes": ["A learned potential took the relaxation's first steps, and DFT finished it. No distortion of lower symmetry was looked for, except any that an order of spins or orbitals brings, so the crystal may be unstable against one.", "The values with spin–orbit coupling rest on a further run, with no atom moved. All the others leave it out.", "The hull is built from a list of measured and predicted phases of these elements, in the same method. Most of those were relaxed by a learned potential and then loosely by DFT, which in a few left the potential's cell as it was.", "In our tests the cohesive energies of 22 transition metals missed by 0.4 eV per atom on average, and a compound carries its elements' errors in proportion.", "Without spin–orbit coupling, which lowers free atoms of Tl, Pb, Bi and Po, the cohesive energy is too high.", "The states at the Fermi level are averaged over about 0.1 eV.", "A label such as Sc1 counts that element's sites, in the structure's order.", "The formation energy is relative to hcp Sc (ferromagnetic in r²SCAN, unlike the real metal; the moments lower that metal by about 40 meV per Sc atom), rhombohedral Bi and black P (measured enthalpies usually start from red P or else from white P, which lies higher).", "Our list of phases has no other structure of this formula, so none was compared."], "values": {"formation_energy_eV_per_atom": -1.44, "energy_above_hull_meV_per_atom": 0, "cohesive_energy_eV_per_atom": 5.08, "band_gap_eV": 0.0, "states_at_fermi_level_per_eV_per_atom": 0.35, "unenhanced_sommerfeld_coefficient_mJ_per_K2_per_mol_of_atoms": 0.82, "density_g_per_cm3": 4.38, "volume_Å3_per_atom": 20.78, "magnetic_order": "none", "formation_energy_with_spin_orbit_eV_per_atom": -1.435, "band_gap_with_spin_orbit_eV": 0.0, "states_at_fermi_level_with_spin_orbit_per_eV_per_atom": 0.35, "dimensions_of_bonding": 3, "is_polar": false, "nearest_neighbours_Å": {"Sc–P": 2.55, "Sc–Bi": 2.97}, "neighbours": {"Sc1": "6 P (2 at 2.64 and 4 at 2.69 Å) and 12 Sc at 3.62 to 3.84 Å [ScP₆ octahedron]", "Sc2": "2 P at 2.55 Å (146° apart), 2 Bi at 2.97 Å and 4 Sc at 3.50 Å", "Sc3": "5 P (1 at 2.62, 2 at 2.65 and 2 at 2.66 Å), 1 Bi at 3.53 Å and 12 Sc at 3.58 to 3.89 Å", "Sc4": "3 P (1 at 2.55 and 2 at 2.60 Å), 2 Bi at 3.06 Å and 6 Sc at 3.50 to 3.62 Å", "Bi": "8 Sc (2 at 2.97, 4 at 3.06 and 2 at 3.53 Å)", "P1 and P2": "6 Sc at 2.55 to 2.69 Å"}, "shortest_distances_of_other_pairs_Å": {"Bi–Bi": 3.84}, "lowest_mixture_of_other_formulas": [{"formula": "Sc7BiP5", "space_group": "Cmcm", "share_of_atoms": 0.909, "formation_energy_eV_per_atom": -1.482, "structure_is_by_analogy": true}, {"formula": "Sc5Bi3", "space_group": "Pnma", "share_of_atoms": 0.056, "formation_energy_eV_per_atom": -0.711, "structure_is_from": "the Materials Project"}, {"formula": "Sc3P2", "space_group": "Pnma", "share_of_atoms": 0.035, "formation_energy_eV_per_atom": -1.425, "structure_is_from": "the Materials Project"}], "energy_above_that_mixture_meV_per_atom": -3}, "structure": {"cell": {"a": 3.842, "b": 12.404, "c": 19.187}, "sites": [["Sc", "4a", 0, 0, 0], ["Sc", "4c", 0, 0.1547, 0.25], ["Sc", "8f", 0, 0.272, 0.58], ["Sc", "8f", 0, 0.4656, 0.1583], ["Bi", "4c", 0, 0.837, 0.25], ["P", "8f", 0, 0.0954, 0.1229], ["P", "8f", 0, 0.3634, 0.043]], "relaxed_in": "r²SCAN", "before_relaxation": {"source": "a guess, made by putting other elements into another crystal's structure, and relaxing or resizing it with learned potentials", "space_group": "Cmcm", "cell": {"a": 3.841, "b": 12.446, "c": 19.21}, "sites": [["Sc", "4a", 0, 0, 0], ["Sc", "4c", 0, 0.1526, 0.25], ["Sc", "8f", 0, 0.2741, 0.581], ["Sc", "8f", 0, 0.4664, 0.1592], ["Bi", "4c", 0, 0.8366, 0.25], ["P", "8f", 0, 0.0949, 0.1223], ["P", "8f", 0, 0.3621, 0.0435]]}}, "notes_on_the_results": {"notes": ["Through its 2 to 6 P, each Sc shares edges with 0 to 12 Sc, and corners with 6 to 10 Sc (Sc–P–Sc 86 to 178°). That count leaves out Bi.", "The relaxed crystal is itself among the listed phases, one built by analogy with a form of Y₆BiP₄.", "No lower state came from starting with parallel or opposed spins."]}, "run_times": {"relaxation_and_ground_state": ["The learned potential PET-MAD, first guess at the structure, which DFT may not use (22 atoms): 13 s on 4 vCPUs (AMD EPYC).", "r²SCAN single point, 2 runs (22 atoms): 22 s (80 k-points, light settings) and 31 s (24 k-points, spin-polarised) on 4 vCPUs (AMD EPYC).", "r²SCAN single point, 8 runs: from 10 s (22 atoms, 96 k-points, light settings) to 77 s (44 atoms, 48 k-points, spin-polarised, light settings) on 16 vCPUs, summing to 4.7 min.", "r²SCAN relaxation (22 atoms, 80 k-points, 5 steps): 18 s on 16 vCPUs (AMD EPYC).", "r²SCAN single point with band energies (22 atoms, 120 k-points, bands at 130 k-points): 33 s on 16 vCPUs (AMD EPYC).", "r²SCAN single point with density of states (22 atoms, 54 k-points, 432-point k-mesh for the density of states): 18 s on 16 vCPUs (AMD EPYC).", "r²SCAN+SOC single point with density of states (22 atoms, 54 k-points, 432-point k-mesh for the density of states): 61 s on 16 vCPUs (AMD EPYC).", "Together these used 1.9 vCPU-hours."]}}